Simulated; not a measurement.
{"formula": "ScZr4Zn", "space_group": "C2/c", "property": "plasma frequency and Fermi velocity", "method": {"name": "r²SCAN", "program": "The DFT code and BoltzTraP2 26.3.1", "known_error": "In our tests on 28 metals, its plasma frequencies missed the measured ones by 13% in the median and were mostly too high, most of all in the magnets Fe and FeSn, at 1.7 and 2.6 times the measured."}, "notes": ["BoltzTraP2 interpolated the bands from 1657 irreducible k-points. The sums over the Fermi surface are at 300 K, without spin–orbit coupling. The plasma frequency is Drude's, unscreened. All electrons are taken to have one mean free path λ, which isn't calculated. Correlations that make electrons heavier are left out."], "values": {"plasma_frequency_eV": 2.26, "rms_fermi_velocity_1e5_m_per_s": 2.02, "resistivity_times_mean_free_path_1e-16_ohm_m2": 20.8, "lowest_plasma_frequency_eV": 2.12, "highest_plasma_frequency_eV": 2.34, "resistivity_times_mean_free_path_along_best_axis_1e-16_ohm_m2": 18.7, "resistivity_times_mean_free_path_along_worst_axis_1e-16_ohm_m2": 24.2}, "structure": {"cell": {"a": 9.083, "b": 5.863, "c": 10.465, "beta": 110.68}, "sites": [["Sc", "4c", 0.25, 0.25, 0], ["Zr", "8f", 0.0716, 0.2382, 0.4525], ["Zr", "8f", 0.1913, 0.5104, 0.2429], ["Zn", "4e", 0, 0.884, 0.25]], "relaxed_in": "r²SCAN", "starting_structure": "a calculated one from the Alexandria database"}, "ground_state": {"method": "r²SCAN", "program": "dft", "energy_above_hull_meV_per_atom": 107, "magnetic_order": "none"}, "notes_on_the_results": {"notes": ["The plasma frequency is 2.34 eV at 6° from [101], 2.31 along b and 2.12 at 3° from [10−1], with a root mean square of 2.26. On their own k-mesh, these sums have 1.04 states per eV and atom at the Fermi level.", "The resistivity times λ is 18.7 × 10⁻¹⁶ Ω m² at 15° from the normal to the ab plane, 20.2 along b and 24.2 at 15° from a, with a harmonic mean of 20.8."]}, "run_times": {"this_property": ["r²SCAN single point with band energies, 8 runs (12 atoms, 192 k-points): from 16 s (bands at 95 k-points) to 51 s (bands at 829 k-points) on 16 vCPUs (Intel Xeon), summing to 4.0 min.", "BoltzTraP2, band interpolation and Boltzmann transport, 4 runs (12 atoms): from 4 s (10 bands, 95 irreducible k-points) to 20 s (10 bands, 1,657 irreducible k-points) on 4 vCPUs (AMD EPYC), summing to 35 s.", "Together these used 66 vCPU-minutes."]}}